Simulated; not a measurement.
{"formula": "Cs2Si(OH)6", "space_group": "R-3", "property": "spin–orbit splittings at the band edges", "method": {"name": "r²SCAN with spin–orbit coupling", "program": "dft", "known_error": "In our tests on 11 semiconductors with no atom heavier than tellurium, r²SCAN's split-off energies were typically 5% under the measured ones (in Carrier and Wei, arXiv:cond-mat/0403409), while its gaps are usually too narrow, and its spin splittings have had only one test against measurement (Sakano et al., arXiv:1205.3005)."}, "notes": ["The bands, and so the gap, were made self-consistent with spin–orbit coupling, with no atom moved.", "The crystal has an inversion, which with time reversal keeps every level twofold, so no band's spins are split.", "Coordinates of k are in the reciprocal axes of the conventional cell.", "The remaining notes are on the crystal's structure and ground state.", "The gap in r²SCAN is typically 20 to 30% too narrow, by our tests."], "structure": {"cell": {"a": 6.959, "c": 13.458}, "sites": [["Cs", "6c", 0, 0, 0.2944], ["Si", "3a", 0, 0, 0], ["O", "18f", 0.0944, 0.4961, 0.7431], ["H", "18f", 0.066, 0.5937, 0.7833]], "relaxed_in": "r²SCAN", "starting_structure": "a guess, made by putting other elements into a structure that a learned potential had relaxed, and scaling its cell"}, "values": {"r²SCAN_gap_without_the_coupling_eV": 4.96, "r²SCAN_gap_with_the_coupling_eV": 4.95, "valence_top_at": "near k = (0.25, 0.25, 0.67)", "conduction_bottom_at": "Γ", "valence_spin_splitting_meV": 0, "valence_spin_splitting_coefficient_α_eV_Å": 0, "conduction_spin_splitting_meV": 0, "conduction_spin_splitting_coefficient_α_eV_Å": 0}, "ground_state": {"method": "r²SCAN", "program": "dft", "energy_above_hull_meV_per_atom": 75, "magnetic_order": "none"}, "notes_on_the_results": {"notes": ["Without the coupling, neither edge is a threefold level that lies clear of the other bands, so no split-off energy is given."]}, "run_times": {"this_property": ["r²SCAN+SOC single point with band energies (15 atoms, 50 k-points, with a search for the band edges over many further k-points): 8 s on 16 vCPUs (Intel Xeon)."]}}